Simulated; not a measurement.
{"formula": "AgCuIn2S4", "space_group": "I-4", "property": "Seebeck coefficient against doping and temperature", "of": {"carriers": "electrons"}, "method": {"name": "Boltzmann equation at a constant relaxation time, on r²SCAN's bands with spin–orbit coupling", "program": "The DFT code and BoltzTraP2 26.3.1", "known_error": "In our tests on 18 doped crystals with gaps under 1 eV in r²SCAN, it missed 76 measured coefficients by 24 μV/K in the median, and nine in ten by under 100."}, "notes": ["BoltzTraP2 interpolated the bands from 138 k-points that symmetry leaves distinct, and misses further points near the edges by about 2 meV.", "The undoped values hang on the gap, and the coefficient above all on the assumption that electrons and holes have the same relaxation time. At 300 K they hold only for a perfect crystal, since a real one's defects can outnumber so few carriers.", "Each mass is that of one parabolic band with as many electrons and the same conductivity or Seebeck coefficient. Those are of the electrons alone, and count the undoped crystal's own among them.", "The values without an axis are for grains of all orientations side by side.", "While one sign of carrier conducts, the coefficient depends on how the relaxation time changes with energy, and not on its length. The second set of values has scattering in proportion to the density of states, which in doped crystals missed measurements by more, nearly always falling short, and sometimes had the wrong sign.", "The highest power factor is sought among the dopings of 10¹⁷ to 10²¹ per cm³ that give the coefficient the carriers' own sign, and leave the Fermi level within 0.5 eV of the gap.", "Doping only moves the Fermi level in the static crystal's bands, which is crude at 10²¹ per cm³. Phonon drag and polarons are left out, and whether the crystal can be so doped or so heated isn't calculated.", "The remaining notes are on the crystal's structure and ground state.", "r²SCAN puts Cu's and Ag's filled d levels too high, so such a compound's gap is typically 0.6 to 1.1 eV too narrow, and can close."], "caution": "Some of these results are doubtful; see the notes after them.", "values": {"net_doping_per_cm3": [1e+18, 1e+19, 1e+20, 1e+21], "seebeck_coefficient_microvolt_per_K": {"300 K": [-208, -73, -25, null], "600 K": [-286, -137, -50, null], "900 K": [-202, -178, -74, null]}, "seebeck_coefficient_with_scattering_by_density_of_states_microvolt_per_K": {"300 K": [-150, -31, -2, null], "600 K": [-227, -73, -5, null], "900 K": [-188, -109, -12, null]}, "seebeck_coefficient_by_axis_microvolt_per_K": {"a": {"300 K": [-208, -74, -25, null], "600 K": [-287, -138, -50, null], "900 K": [-204, -179, -75, null]}, "c": {"300 K": [-207, -73, -25, null], "600 K": [-284, -136, -49, null], "900 K": [-198, -177, -74, null]}}, "conductivity_over_relaxation_time_1e18_per_ohm_m_s": {"300 K": [0.24, 1.9, 11, null], "600 K": [0.22, 1.8, 11, null], "900 K": [0.64, 1.7, 10, null]}, "conductivity_over_relaxation_time_by_axis_1e18_per_ohm_m_s": {"a": {"300 K": [0.24, 1.9, 11, null], "600 K": [0.22, 1.7, 11, null], "900 K": [0.63, 1.7, 10, null]}, "c": {"300 K": [0.24, 1.9, 11, null], "600 K": [0.23, 1.8, 11, null], "900 K": [0.65, 1.7, 10, null]}}, "undoped_seebeck_coefficient_microvolt_per_K": {"300 K": -594, "600 K": -288, "900 K": -192}, "undoped_seebeck_coefficient_with_scattering_by_density_of_states_microvolt_per_K": {"300 K": -697, "600 K": -322, "900 K": -200}, "undoped_seebeck_coefficient_by_axis_microvolt_per_K": {"a": {"300 K": -612, "600 K": -292, "900 K": -194}, "c": {"300 K": -560, "600 K": -281, "900 K": -187}}, "undoped_conductivity_over_relaxation_time_1e18_per_ohm_m_s": {"300 K": 0.00037, "600 K": 0.077, "900 K": 0.57}, "undoped_conductivity_over_relaxation_time_by_axis_1e18_per_ohm_m_s": {"a": {"300 K": 0.00036, "600 K": 0.076, "900 K": 0.56}, "c": {"300 K": 0.00039, "600 K": 0.079, "900 K": 0.58}}, "undoped_carriers_of_each_sign_per_cm3": {"300 K": 1400000000000000.0, "600 K": 3.4e+17, "900 K": 3e+18}, "fermi_level_above_the_conduction_band_bottom_eV": {"300 K": [0.01, 0.14, 0.45, null], "600 K": [-0.04, 0.11, 0.44, null], "900 K": [-0.03, 0.08, 0.42, null]}, "conductivity_mass_in_electron_masses": {"300 K": [0.12, 0.15, 0.26, null], "600 K": [0.14, 0.16, 0.26, null], "900 K": [0.17, 0.18, 0.27, null]}, "seebeck_mass_in_electron_masses": {"300 K": [0.1, 0.12, 0.18, null], "600 K": [0.11, 0.12, 0.18, null], "900 K": [0.13, 0.14, 0.18, null]}, "highest_power_factor_over_relaxation_time_1e10_W_per_m_K2_s": {"300 K": 1.2, "600 K": 3.3, "900 K": 6.2}, "doping_at_that_power_factor_per_cm3": {"300 K": 3e+18, "600 K": 1e+19, "900 K": 3e+19}, "seebeck_coefficient_at_that_power_factor_microvolt_per_K": {"300 K": -134, "600 K": -128, "900 K": -118}, "gap_of_these_bands_eV": 0.43}, "structure": {"cell": {"a": 5.671, "c": 11.362}, "sites": [["Ag", "2a", 0, 0, 0], ["Cu", "2c", 0, 0.5, 0.25], ["In", "2b", 0, 0, 0.5], ["In", "2d", 0, 0.5, 0.75], ["S", "8g", 0.2318, 0.2588, 0.3668]], "relaxed_in": "r²SCAN", "starting_structure": "a calculated one from the Materials Project"}, "ground_state": {"method": "r²SCAN", "program": "dft", "energy_above_hull_meV_per_atom": 6, "magnetic_order": "none"}, "notes_on_the_results": {"notes": ["The undoped crystal's own electrons and holes change the coefficient by 10 μV/K or more up to 10¹⁸ per cm³ at 600 K and up to 10¹⁹ at 900 K, and the second set's often at heavier doping and lower temperature too. Those values hang on the gap, and on giving electrons and holes the same relaxation time. r²SCAN usually makes a gap too narrow. HSE06 gives these bands a gap of 1.26 eV.", "The bands have a gap of 0.43 eV, against a gap of 0.44 eV without spin–orbit coupling.", "Within 0.3 eV of their bottom, the conduction bands have minima at Γ (one valley).", "A null Seebeck coefficient at one doping is where the Fermi level would lie over 0.5 eV beyond the gap, which wasn't calculated."]}, "run_times": {"this_property": ["r²SCAN+SOC single point with band energies, 4 runs (8 atoms, 5×5×5 k-mesh): from 11 s (bands at 24 k-points) to 22 s (bands at 69 k-points) on 16 vCPUs (AMD EPYC), summing to 65 s.", "BoltzTraP2, band interpolation and Boltzmann transport (8 atoms, 12 bands, 138 irreducible k-points): 12 s on 4 vCPUs (Intel Xeon).", "BoltzTraP2, band interpolation and search for valleys (8 atoms, 12 bands, 138 irreducible k-points): 12 s on 4 vCPUs (Intel Xeon).", "Together these used 19 vCPU-minutes."]}}